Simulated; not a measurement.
{"formula": "LiRh", "space_group": "P-6m2", "property": "Bader charges", "method": {"name": "r²SCAN, with Bader's analysis of the density", "program": "our DFT code", "known_error": "In our tests on over 100 crystals, our DFT code's and VASP's mean charges of an element differed by 0.01 e in the median, and by about 0.3 e at most, in perchlorates, where our DFT code's match a calculation with all the electrons."}, "notes": ["A Bader charge is not an oxidation state: in a salt it's usually smaller, and in an alloy it also counts how the atoms share the space.", "Our own script averages the atoms' charges, and gives any maximum of the density on a bond between two like atoms of a non-metal or metalloid to those atoms.", "Electrons between the atoms, as in an electride, count as an atom's unless the density has a maximum there."], "caution": "The crystal's structure or ground state is in some doubt; see the notes after the results.", "structure": {"cell": {"a": 2.646, "c": 4.328}, "sites": [["Li", "1a", 0, 0, 0], ["Rh", "1d", "1/3", "2/3", 0.5]], "relaxed_in": "r²SCAN", "starting_structure": "a calculated one from the Materials Project"}, "values": {"mean_charges_e": {"Li": 0.84, "Rh": -0.84}, "mean_basin_volumes_Å3": {"Li": 3.3, "Rh": 22.9}}, "ground_state": {"method": "r²SCAN", "program": "our DFT code", "energy_above_hull_meV_per_atom": 0, "magnetic_order": "antiferromagnetic", "kind_of_order_is_decided_in_this_method": false}, "notes_on_the_results": {"notes": ["The remaining notes are on the crystal's structure and ground state.", "The magnetic order is undecided, since the lowest states are too close to rank with confidence. DFT often gives a metal weak moments that the real one lacks, so this one's may not be real.", "The ground state leaves out spin–orbit coupling, which is strong on Rh, and can change or remove the moments, and with them the order and any gap."]}, "run_times": {"this_property": ["Our DFT code, r²SCAN single point with Bader charges (4 atoms, 5,000 k-points, spin-polarised): 27 s on 4 vCPUs (AMD EPYC)."]}}